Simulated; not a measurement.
{"formula": "Zr5Rh4Cu", "space_group": "P4/mmm", "property": "electric field gradients and quadrupole couplings", "method": {"name": "r²SCAN", "program": "dft", "known_error": "In our tests on 74 crystals, 83 quadrupole couplings of various elements lay typically 10% from the measured ones, and within 25% four times in five, though small ones can be far off."}, "notes": ["The gradients are for atoms at rest. Vzz is the tensor's principal value of largest size. A coupling is the size of eQVzz/h, for the isotope's tabulated quadrupole moment Q (Stone, IAEA, INDC(NDS)-0833, 2021). A site's number counts its element's sites in the structure's order."], "caution": "Some of these results are doubtful; see the notes after them.", "values": {"sites": {"Zr1": {"Vzz_1e21_V_per_m2": 1.43, "asymmetry": 0.0, "isotope": "91Zr", "quadrupole_coupling_size_MHz": 6.08, "highest_NQR_line_MHz": 1.83}, "Zr2": {"Vzz_1e21_V_per_m2": 1.32, "asymmetry": 0.0, "isotope": "91Zr", "quadrupole_coupling_size_MHz": 5.61, "highest_NQR_line_MHz": 1.68}, "Zr3": {"Vzz_1e21_V_per_m2": null}, "Rh1": {"Vzz_1e21_V_per_m2": -1.38, "asymmetry": 0.0}, "Rh2": {"Vzz_1e21_V_per_m2": -1.91, "asymmetry": 0.0}, "Cu": {"Vzz_1e21_V_per_m2": 2.69, "asymmetry": 0.0, "Vzz_axis": "along c", "isotope": "63Cu", "quadrupole_coupling_size_MHz": 14.3, "highest_NQR_line_MHz": 7.17}}}, "structure": {"cell": {"a": 3.307, "c": 16.072}, "sites": [["Zr", "1a", 0, 0, 0], ["Zr", "2g", 0, 0, 0.2009], ["Zr", "2g", 0, 0, 0.4008], ["Rh", "2h", 0.5, 0.5, 0.0993], ["Rh", "2h", 0.5, 0.5, 0.2992], ["Cu", "1d", 0.5, 0.5, 0.5]], "relaxed_in": "r²SCAN", "starting_structure": "a calculated one from the Alexandria database"}, "ground_state": {"method": "r²SCAN", "program": "dft", "energy_above_hull_meV_per_atom": 67, "magnetic_order": "none"}, "notes_on_the_results": {"notes": ["In 10²¹ V/m², Vzz comes out as −0.24 (asymmetry 0.00) at Zr3. That isn't given as a value, since it changes much with the k-points.", "By Löwdin's projections, Cu's d orbitals hold 9.66 electrons, and dxy + dx²−y² − (dxz + dyz)/2 − dz² is −0.01, with z along the axis of Vzz. These counts move charge from anions to cations, so they compare only between sites with like neighbours, and to about 0.03 electron. A positive imbalance makes Vzz more positive, but uneven p orbitals, which aren't counted, often outweigh it.", "At Zr1, Zr2, Rh1 and Rh2, a coarser mesh of k-points may change the gradient by up to a quarter, or by 0.04 × 10²¹ V/m² where it is small."]}, "run_times": {"this_property": ["r²SCAN single point with electric field gradients, 2 runs (10 atoms): 21 s (2,352 k-points) and 31 s (1,176 k-points) on 16 vCPUs (Intel Xeon).", "r²SCAN single point (10 atoms, 484 k-points): 34 s on 4 vCPUs (Intel Xeon).", "Together these used 16 vCPU-minutes."]}}